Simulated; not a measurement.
{"formula": "KAgP2O6", "space_group": "P2_1/c", "property": "lattice thermal conductivity", "of": {"temperature_K": 600}, "method": {"name": "the phonons' Boltzmann equation with three-phonon, four-phonon and isotope scattering, and wave-like tunnelling between branches, on forces from r²SCAN", "program": "The DFT code, phono3py 4.13 and FourPhonon 1.3, with our own scripts for the force constants", "known_error": "In our tests near 300 K, some in PBEsol, crystals that were too anharmonic for this method or had imaginary modes came out at 0.3 to 4 times the measured value."}, "notes": ["An element's sites are numbered in the order in which the structure lists them.", "Wavevectors q are in the reciprocal axes of the conventional cell.", "The remaining notes are on the crystal's structure and ground state.", "r²SCAN puts Cu's and Ag's filled d levels too high, so such a compound's gap is typically 0.8 to 1.5 eV too narrow, and can close."], "caution": "Some of these results are doubtful; see the notes after them.", "values": {"conductivity_W_per_m_K": null}, "structure": {"cell": {"a": 6.007, "b": 13.156, "c": 7.502, "beta": 94.71}, "sites": [["K", "4e", 0.2047, 0.1715, 0.2689], ["Ag", "4e", 0.311, 0.0264, 0.6925], ["P", "4e", 0.187, 0.6313, 0.8505], ["P", "4e", 0.3498, 0.674, 0.4953], ["O", "4e", 0.0393, 0.1518, 0.5898], ["O", "4e", 0.177, 0.6718, 0.6478], ["O", "4e", 0.2369, 0.6245, 0.3339], ["O", "4e", 0.2849, 0.527, 0.8631], ["O", "4e", 0.3675, 0.7051, 0.9559], ["O", "4e", 0.4206, 0.1449, 0.9341]], "relaxed_in": "r²SCAN", "starting_structure": "a measured one from the Crystallography Open Database"}, "ground_state": {"method": "r²SCAN", "program": "dft", "energy_above_hull_meV_per_atom": 0, "magnetic_order": "none"}, "notes_on_the_results": {"notes": ["The conductivity isn't settled, since at 600 K the calculated widths of its phonons are on average 17.1% of their frequencies, counting none as over 100%, and we trust this perturbation theory only up to 8%. Without four-phonon scattering, whose calculated rates are unsure once they are so high, the mean width would be 8.2%. The fitted force constants give no imaginary phonon.", "The solution itself came to 0.77 W/(m K), as a mean over directions. That and the figures below may be far off, and count as no values. In our tests, crystals that were too anharmonic mostly came out at 0.4 to 0.9 times their measured conductivities, but CuI at 4 times. The force constants were fitted to the forces in 70 randomly displaced supercells, with Born charges found by perturbation theory with r²SCAN.", "By direction, the solution came to 0.63 W/(m K) along a, 0.68 along b and 1.01 along c.", "The heat capacity is 2.44 MJ/(m³ K). In displacements as large as classical thermal motion's, the cubic forces are 20% of the harmonic ones. The strongest bonds set that figure, which says little of a loosely held atom. Over all the modes, most of which carry little heat, the phonons' widths are on average 17.1% of their frequencies, and would be 8.2% without four-phonon scattering. Four-phonon collisions make 37% of the scattering of those that carry the heat.", "Half of the heat is carried by phonons below 70 cm⁻¹, and nine tenths below 900, in a spectrum that reaches 1306 and whose widest gap runs from 1135 to 1225. Half is carried by free paths of over 0.66 nm, in modes that hold 2.7% of the heat capacity. Half is carried by phonons that are faster than 1.8 km/s, and half by those that live longer than 0.48 ps. These medians follow whichever modes still carry the heat, so more scattering can raise them.", "By frequency, in steps of 100 cm⁻¹ from zero, the shares of the heat are 54, 5, 1, 4, 5, 5, 8, 7, 2 and 7%, with 3% above 1000. By branch, counted from the lowest at each wavevector, the first 6 carry 17, 14, 9, 2, 4 and 1%, and the other 114 together 54%.", "These are the 8 modes with the largest shares of the heat on this mesh of 105 wavevectors, each with its number of equivalent wavevectors, its frequency, speed and lifetime, and their joint share: branch 3 at q = (1/7, 0, 0), ×2, 27 cm⁻¹, 3.2 km/s, 5.3 ps, 5.7%; branch 2 at q = (1/7, 0, 0), ×2, 19 cm⁻¹, 2.4 km/s, 5.2 ps, 3.1%; branch 1 at q = (0, 1/3, 0), ×2, 16 cm⁻¹, 1.8 km/s, 6.3 ps, 2.5%; branch 1 at q = (1/7, 1/3, 0), ×4, 21 cm⁻¹, 1.9 km/s, 3.1 ps, 2.4%; branch 1 at q = (1/7, 0, 0), ×2, 15 cm⁻¹, 1.9 km/s, 5.9 ps, 2.2%; branch 2 at q = (1/7, 1/3, 0), ×4, 26 cm⁻¹, 2.3 km/s, 1.8 ps, 2.0%; branch 2 at q = (1/7, 0, −1/5), ×2, 24 cm⁻¹, 2.0 km/s, 4.4 ps, 1.9%; branch 1 at q = (0, 0, 1/5), ×2, 20 cm⁻¹, 2.1 km/s, 3.3 ps, 1.9%. The modes nearest Γ also stand for the longer waves that the mesh misses, so their shares, and those of the lowest frequencies, depend on the mesh. The four-phonon rates are sampled at random, so the lifetime and share of a mode that is scattered mostly that way can be far off.", "It would be 23% higher without four-phonon scattering, the same with one isotope of each element, and the same by relaxation times, which treat every collision as resisting the flow. Tunnelling between modes gives 72% of it, or 0.56 W/(m K), which is left out of the shares of the heat above. Our own correction for the longest sound waves, which phono3py's mesh samples poorly, gives 4% of the conductivity. In grains of 100 nm, whose walls scatter every phonon, it is 0.77 W/(m K), or 100% as much. That includes 0.56 W/(m K) of tunnelling, which was calculated again with the walls' scattering added to the modes' widths. Of the heat in those grains, tunnelling aside, half is carried below 81 cm⁻¹ and nine tenths below 904, and the lowest three branches carry 38%. With tunnelling, the conductivity within such a grain is 0.62 W/(m K) along a, 0.68 along b and 1.00 along c. Tunnelling isn't calculated again for the mean values without four-phonon scattering and with one isotope of each element, but is held at 0.56 W/(m K).", "By the fitted force constants, the lowest optical mode at Γ is 37 cm⁻¹, moving the atoms mostly along a, with 39% of its kinetic energy on Ag, 30% on O, 19% on P (12% on P2) and 12% on K; and the lowest mode of the waves that double the cell, at q = (0, 1/2, 0), is 23 cm⁻¹, moving the atoms mostly along a, with 39% of its kinetic energy on Ag, 30% on O, 19% on P and 12% on K. Under 40 cm⁻¹ the fit can be off by tens of cm⁻¹, and can hide a weak instability. A mode can be low because its atoms are heavy, so these shares needn't show which atom is held most loosely.", "At 600 K its phonons are strongly damped. Heat then also shifts their frequencies, which is left out, and can change the value by a third or more. The widths and the four-phonon share may be too high, and the conductivity too low, since the crystal has stiff bonds, with phonons up to 1306 cm⁻¹, and where such bonds swing, as in a molecular ion, this method can overstate four-phonon scattering.", "A separate calculation of its harmonic spectrum, by frozen waves, found no imaginary mode at its own wavevectors."]}, "run_times": {"this_property": ["Drawing of randomly displaced supercells: 4 s on 4 vCPUs (Intel Xeon).", "r²SCAN single point, 74 runs: from 14 s (120 atoms, 2 k-points) to 1.7 min (200 atoms, 6 k-points) on 16 vCPUs (Intel Xeon), summing to 42 min.", "r²SCAN DFPT permittivity and Born charges with their ground state (40 atoms, 18 k-points, further k-points of its own for the field's response): 77 s on 16 vCPUs (Intel Xeon).", "phono3py and FourPhonon, phonon Boltzmann transport with three-phonon scattering and randomly sampled four-phonon processes, after a fit of force constants to given forces (40 atoms, 105 three-phonon q-points): 17 min on 16 vCPUs (AMD EPYC).", "Together these used 16 vCPU-hours."]}}